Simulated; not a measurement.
{"material": "amorphous SiO₂/largely crystalline HfO₂ with an oxide layer of 50% Dy and 50% Zr, at 3.6×10¹⁴ cations/cm²", "family": "thinner and thicker dipole layers between amorphous silica and largely crystalline hafnia", "design": {"dopant": "Dy", "codopant": "Zr", "share": 50, "cations": 4}, "added_cations_1e14_per_cm2": {"Dy": 1.81, "Zr": 1.81}, "method": "Learned potentials made this structure. NEP89 quenched the two films, and PET-MAD relaxed them, and then, with every mass set to 25 u, melted the middle of the stack at 5000 K, held it at 3200 K for 4.5 ps, cooled it to 1400 K in 9 ps and then to 100 K, and relaxed it. r²SCAN in our DFT code at 500 eV (PAW, Γ point, dipole correction) then relaxed it for up to 12 steps, towards 0.12 eV/Å. Atoms tagged 0 stayed where the potentials put them, and those tagged 2 moved as one body. The undoped stacks' and crystalline oxides' values were calculated beforehand in our DFT code, with the same PAW files. A threshold shift is the vacuum step of a blank, which is the same stack with a layer of HfO₂, less this stack's. The learned potential is poor for open 4f shells, so it melted Y in place of Dy, and only the DFT relaxation tells the two apart. There Dy is trivalent, with its 4f electrons held in the core, so their levels are left out of the gap. The blank's layer has as many cations as this one. What HSE06 adds to the blank is taken from a blank with eight. No cell was tested for whether bonds still join the silica to the hafnia.", "check_against_measurements": "At this dose the method failed its check. With La, Al and Y, mean shifts from the blank were 0.165 V off, where predicting no shift gives 0.166, though the three came out in the measured order. From the stack with no layer, which wasn't the check's zero, they were 0.05 V off. The measured values were interpolated or scaled from other doses, and the other elements and quantities are unchecked at this one. Measured with Dy alone, in other stacks: about −0.25 V from a 1 nm cap, of which an unknown share reached the interface (Van Elshocht et al., Journal of Vacuum Science and Technology B 27, 209, 2009). No measured shift was compared for Zr.", "limits": "There is no silicon channel, gate metal or fixed charge, and the layer was put at the interface by hand. The potentials have no explicit long-range electrostatics. PET-MAD's energies favour large dipoles more than r²SCAN's do, so it probably exaggerates differences between layers. The slab's free faces can set its gap. The melt's height is fixed by an assumed volume for each oxide, which the added thickness mostly repeats.", "note": "This is one small glass. Its step scatters from glass to glass by 0.6 to 1.2 V, depending on the layer, so only the mean of many is a prediction. A state's shares are as our DFT code divides it among the atoms, and another division would give other shares.", "caution": "Some of these results are doubtful; see the notes after them.", "zero_of_the_shifts": "The blank only adds HfO₂ to HfO₂, which should shift nothing, yet its vacuum step lies 0.21 ± 0.05 V from that of the stack with no layer, for an unknown cause. So the zero of these shifts is unsure by about that much, and those from the blank were mostly more negative than the measured ones. This layer's mean shift is negative from the blank and positive from the stack with no layer, so the calculation doesn't show which way it moves a threshold.", "threshold_shift_of_all_cells_V": {"mean": -0.064, "standard_error": 0.065, "cells": 128, "mean_from_the_stack_with_no_layer": 0.15}, "r2SCAN": {"vacuum_step_hafnia_less_silica_eV": -1.755, "slab_gap_eV": 4.153, "highest_filled_state_shares": {"Si": 0.02, "O": 0.95, "Hf": 0.02, "Zr": 0.0, "Dy": 0.01}, "lowest_empty_state_shares": {"Si": 0.0, "O": 0.39, "Hf": 0.61, "Zr": 0.0, "Dy": 0.0}, "threshold_shift_V": 0.314, "largest_force_left_eV_per_angstrom": 0.061, "dopants": {"Dy": {"effective_coordination_number": 5.64, "oxygen_bond_angstrom": 2.272, "share_of_its_oxygens_on_Si": 0.42, "share_of_its_oxygens_on_Hf": 0.67}, "Zr": {"effective_coordination_number": 5.43, "oxygen_bond_angstrom": 2.1, "share_of_its_oxygens_on_Si": 0.17, "share_of_its_oxygens_on_Hf": 0.83}}, "Si_O_Si_bridges": 45, "oxygens_on_one_Si": 6, "O_O_bonds": 0}, "structure_from_the_learned_potentials": {"cell_angstrom": [10.5, 10.5, 28.0], "elements": "Si Si Si O O Si O Si O O O O O Si O Si O Si O O O Si O O Si O O O O O Si Si Si O Si Si O Si O O O O Si O Si O O O O O Si Si O O O Si Si O O O Si O O Si O O O O O O O O O O Hf O Hf Hf Hf O O Hf O O O O O O Hf Hf O Hf Hf O O Hf Hf O O Hf Hf Hf O O O Hf O Hf O Hf Hf O O O O O Hf O O Hf O O O O O O O O O O Hf O O O O O Hf O O Hf O O O Hf Zr O Dy O O Dy Zr O O O O", "tags": "01111111100001010101110111110010001100111110011111000000000100001001011121112222112112211221212212122121211122121112112211112121121122212122222111111111111", "positions_angstrom": [[6.223, 4.49, 6.678], [5.705, 4.203, 9.664], [8.209, 2.852, 10.885], [4.136, 3.131, 12.608], [8.558, 6.273, 12.837], [1.238, 5.552, 11.169], [0.886, 4.915, 9.702], [9.204, 4.8, 13.08], [0.147, 5.078, 12.309], [4.187, 0.811, 6.028], [7.568, 8.087, 6.129], [6.368, 3.982, 8.206], [7.666, 4.291, 5.93], [4.53, 7.518, 12.395], [9.73, 7.758, 7.611], [3.751, 2.448, 11.15], [4.166, 2.169, 8.222], [6.702, 9.609, 12.423], [9.373, 4.705, 7.865], [6.527, 0.553, 13.072], [2.867, 0.529, 13.386], [1.608, 0.796, 12.329], [4.89, 8.663, 6.483], [8.98, 4.421, 14.678], [8.516, 7.569, 11.848], [5.447, 5.762, 9.688], [7.339, 7.132, 10.838], [6.599, 9.693, 10.792], [3.679, 10.112, 8.321], [10.27, 10.38, 7.338], [7.361, 10.498, 9.605], [9.988, 9.17, 8.352], [6.169, 7.696, 6.938], [6.127, 0.39, 8.503], [5.982, 7.232, 9.976], [3.711, 4.76, 12.887], [9.416, 6.224, 5.581], [9.2, 7.764, 6.076], [9.462, 3.275, 9.996], [2.624, 4.982, 11.714], [3.154, 7.901, 13.156], [9.827, 8.049, 11.002], [0.854, 8.568, 10.624], [8.571, 9.499, 9.029], [10.389, 3.931, 8.877], [4.697, 7.824, 10.802], [7.97, 1.304, 10.402], [6.821, 3.644, 10.684], [1.587, 7.146, 10.906], [8.126, 8.878, 12.729], [9.216, 4.729, 6.234], [3.746, 9.859, 6.701], [6.428, 7.874, 8.562], [5.076, 3.48, 6.073], [2.205, 9.547, 6.161], [0.645, 10.102, 6.005], [0.906, 2.618, 6.336], [0.977, 9.071, 8.972], [0.717, 1.18, 5.533], [4.275, 3.609, 10.146], [3.995, 2.358, 6.602], [5.842, 6.102, 6.64], [2.51, 2.918, 6.21], [4.596, 0.791, 8.984], [4.496, 1.091, 10.572], [0.59, 2.769, 7.955], [10.373, 3.712, 5.659], [1.269, 9.868, 11.535], [10.183, 8.895, 5.31], [5.607, 8.563, 13.044], [8.113, 0.735, 15.466], [4.841, 5.927, 12.682], [9.932, 4.615, 20.868], [2.911, 0.785, 17.011], [6.162, 1.069, 14.96], [8.624, 3.367, 12.414], [1.183, 0.48, 21.161], [6.432, 8.388, 22.258], [2.928, 3.141, 22.26], [6.432, 9.862, 20.869], [3.051, 8.703, 16.769], [10.107, 2.054, 18.585], [6.431, 1.889, 20.675], [1.231, 3.303, 18.638], [4.675, 8.439, 18.769], [4.68, 1.845, 22.633], [1.182, 1.85, 22.633], [4.632, 0.73, 19.04], [6.309, 2.122, 18.614], [9.932, 3.143, 22.26], [2.933, 9.865, 20.875], [9.954, 7.362, 18.504], [6.429, 3.14, 22.26], [9.284, 3.422, 17.421], [1.182, 7.098, 22.634], [9.935, 8.392, 22.262], [4.664, 9.923, 17.376], [2.932, 1.892, 20.675], [8.207, 8.518, 18.857], [4.682, 0.478, 21.16], [4.679, 5.726, 21.154], [8.252, 5.006, 16.843], [6.435, 7.138, 20.671], [4.749, 5.94, 18.993], [8.178, 1.845, 22.631], [1.187, 9.923, 17.151], [6.511, 8.914, 17.042], [2.944, 2.111, 18.547], [8.183, 7.095, 22.627], [1.181, 5.731, 21.157], [6.511, 7.41, 18.494], [1.178, 4.292, 22.687], [3.18, 3.476, 16.982], [5.19, 2.694, 15.187], [6.697, 3.686, 17.434], [4.68, 4.286, 22.681], [1.311, 4.681, 17.131], [1.238, 8.486, 18.63], [9.938, 1.894, 20.677], [2.932, 8.39, 22.26], [2.98, 5.926, 17.062], [10.09, 5.993, 16.923], [4.666, 3.277, 18.899], [8.206, 0.982, 18.892], [8.18, 4.287, 22.683], [8.214, 5.941, 18.803], [9.934, 9.864, 20.873], [9.834, 8.856, 17.017], [6.192, 0.879, 17.099], [6.431, 4.612, 20.868], [2.919, 7.318, 18.51], [1.236, 9.722, 15.171], [4.683, 7.093, 22.627], [2.93, 7.142, 20.673], [9.942, 7.144, 20.674], [1.229, 0.735, 19.027], [8.18, 5.727, 21.156], [4.73, 10.182, 15.282], [2.929, 4.614, 20.872], [8.182, 0.476, 21.16], [4.684, 9.535, 22.685], [8.18, 9.536, 22.686], [1.184, 9.54, 22.69], [4.808, 4.712, 17.402], [3.015, 9.318, 14.542], [0.986, 3.334, 15.676], [9.827, 2.139, 14.939], [1.188, 5.986, 19.003], [6.404, 6.101, 16.863], [3.027, 2.6, 14.876], [8.226, 10.065, 17.239], [3.144, 4.683, 14.36], [0.449, 1.45, 13.225], [2.202, 1.936, 11.272], [10.215, 0.905, 16.952]]}, "structure_after_r2SCAN": {"cell_angstrom": [10.5, 10.5, 28.0], "elements": "Si Si Si O O Si O Si O O O O O Si O Si O Si O O O Si O O Si O O O O O Si Si Si O Si Si O Si O O O O Si O Si O O O O O Si Si O O O Si Si O O O Si O O Si O O O O O O O O O O Hf O Hf Hf Hf O O Hf O O O O O O Hf Hf O Hf Hf O O Hf Hf O O Hf Hf Hf O O O Hf O Hf O Hf Hf O O O O O Hf O O Hf O O O O O O O O O O Hf O O O O O Hf O O Hf O O O Hf Zr O Dy O O Dy Zr O O O O", "tags": "01111111100001010101110111110010001100111110011111000000000100001001011121112222112112211221212212122121211122121112112211112121121122212122222111111111111", "positions_angstrom": [[6.223, 4.49, 6.678], [5.752, 4.198, 9.67], [8.233, 2.818, 10.875], [4.275, 3.135, 12.566], [8.692, 6.211, 12.798], [1.365, 5.524, 11.083], [0.97, 4.875, 9.64], [9.37, 4.743, 12.977], [0.276, 5.015, 12.196], [4.187, 0.811, 6.028], [7.568, 8.087, 6.129], [6.368, 3.982, 8.206], [7.666, 4.291, 5.93], [4.601, 7.483, 12.336], [9.73, 7.758, 7.611], [3.841, 2.455, 11.114], [4.166, 2.169, 8.222], [6.769, 9.614, 12.386], [9.373, 4.705, 7.865], [6.743, 0.605, 12.935], [3.169, 0.565, 13.164], [1.82, 0.75, 12.21], [4.89, 8.663, 6.483], [9.365, 4.354, 14.577], [8.605, 7.538, 11.852], [5.533, 5.754, 9.731], [7.449, 7.112, 10.811], [6.646, 9.65, 10.766], [3.679, 10.112, 8.321], [10.27, 10.38, 7.338], [7.366, 10.495, 9.58], [9.988, 9.17, 8.352], [6.169, 7.696, 6.938], [6.127, 0.39, 8.503], [6.076, 7.219, 9.974], [3.832, 4.763, 12.868], [9.416, 6.224, 5.581], [9.2, 7.764, 6.076], [9.475, 3.296, 10.005], [2.747, 5.009, 11.701], [3.225, 7.832, 13.085], [9.917, 8.094, 11.062], [0.94, 8.549, 10.592], [8.571, 9.499, 9.029], [10.389, 3.931, 8.877], [4.781, 7.823, 10.769], [8.005, 1.286, 10.367], [6.844, 3.607, 10.694], [1.659, 7.112, 10.803], [8.117, 8.788, 12.765], [9.216, 4.729, 6.234], [3.746, 9.859, 6.701], [6.428, 7.874, 8.562], [5.076, 3.48, 6.073], [2.205, 9.547, 6.161], [0.645, 10.102, 6.005], [0.906, 2.618, 6.336], [0.977, 9.071, 8.972], [0.717, 1.18, 5.533], [4.31, 3.627, 10.113], [3.995, 2.358, 6.602], [5.842, 6.102, 6.64], [2.51, 2.918, 6.21], [4.596, 0.791, 8.984], [4.594, 1.095, 10.57], [0.59, 2.769, 7.955], [10.373, 3.712, 5.659], [1.495, 9.818, 11.449], [10.183, 8.895, 5.31], [5.563, 8.662, 13.02], [8.614, 0.677, 15.203], [4.981, 5.922, 12.66], [10.586, 4.501, 20.587], [3.462, 0.782, 16.751], [6.704, 1.253, 14.808], [8.681, 3.333, 12.394], [1.837, 0.366, 20.88], [7.086, 8.274, 21.976], [3.582, 3.028, 21.979], [7.086, 9.748, 20.587], [3.665, 8.688, 16.494], [10.721, 1.97, 18.32], [7.085, 1.776, 20.394], [1.819, 3.224, 18.364], [5.301, 8.361, 18.492], [5.334, 1.731, 22.352], [1.835, 1.736, 22.352], [5.253, 0.628, 18.773], [6.937, 2.037, 18.378], [10.585, 3.03, 21.979], [3.587, 9.751, 20.593], [10.591, 7.255, 18.226], [7.082, 3.026, 21.978], [9.835, 3.269, 17.15], [1.836, 6.984, 22.352], [10.588, 8.278, 21.981], [5.288, 9.87, 17.105], [3.586, 1.778, 20.393], [8.815, 8.421, 18.543], [5.335, 0.364, 20.878], [5.333, 5.612, 20.872], [8.862, 4.922, 16.63], [7.088, 7.024, 20.39], [5.419, 5.835, 18.697], [8.831, 1.731, 22.35], [1.783, 9.848, 16.945], [7.086, 8.842, 16.74], [3.537, 2.055, 18.304], [8.836, 6.981, 22.346], [1.835, 5.617, 20.876], [7.106, 7.311, 18.203], [1.831, 4.178, 22.405], [3.747, 3.436, 16.78], [5.74, 2.922, 15.161], [7.355, 3.627, 17.277], [5.334, 4.172, 22.4], [1.989, 4.63, 16.826], [1.877, 8.371, 18.374], [10.591, 1.78, 20.395], [3.586, 8.276, 21.979], [3.667, 5.884, 16.77], [10.722, 5.882, 16.668], [5.288, 3.172, 18.6], [8.823, 0.858, 18.64], [8.834, 4.174, 22.401], [8.861, 5.854, 18.573], [10.588, 9.751, 20.592], [10.466, 8.738, 16.754], [6.795, 0.83, 16.853], [7.084, 4.498, 20.587], [3.579, 7.223, 18.23], [1.775, 9.756, 14.975], [5.337, 6.979, 22.345], [3.584, 7.028, 20.392], [10.596, 7.03, 20.393], [1.845, 0.636, 18.761], [8.834, 5.613, 20.874], [5.205, 10.431, 15.053], [3.582, 4.5, 20.59], [8.835, 0.362, 20.879], [5.338, 9.421, 22.404], [8.834, 9.423, 22.404], [1.838, 9.426, 22.409], [5.46, 4.566, 17.056], [3.528, 9.368, 14.324], [1.547, 3.113, 15.544], [10.282, 2.111, 14.845], [1.862, 5.873, 18.704], [7.053, 6.019, 16.576], [3.534, 2.444, 14.773], [8.85, 9.956, 16.959], [3.328, 4.623, 14.356], [0.621, 1.33, 13.072], [2.296, 1.959, 11.167], [10.735, 0.768, 16.727]]}, "notes_on_the_results": {"known_limit": "Where our DFT code holds a lanthanide's 4f shell in the core, it uses pslibrary's PAW files with an added f projector. That projector was set by agreement with VASP, so a repeat in VASP isn't wholly independent. "}, "run_times": ["melt and quench of 2 cells with the learned potential PET-MAD, 64 runs (155 atoms): 1,913 to 5,503 s each on 4 vCPUs (AMD EPYC, Intel Xeon).", "r²SCAN relaxation in our DFT code, 128 runs (155 atoms): 96 to 713 s each on 16 vCPUs (AMD EPYC, Intel Xeon).", "HSE06 single point in our DFT code, 4 runs (155 atoms): 552 to 812 s each on 16 vCPUs (AMD EPYC)."]}